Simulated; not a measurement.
{"formula": "SrMnBi2", "space_group": "I4/mmm", "property": "dilute substitutional solute", "of": {"solute": "La"}, "method": {"name": "r²SCAN+rVV10 supercell, relaxed in a fixed cell and corrected for its strain", "program": "dft", "known_error": "In pure non-magnetic metals, plain r²SCAN missed 22 measured heats of solution by 0.13 eV on average and up to 0.5, 32 changes of volume by 0.6 Å³ and up to 3.8, with transition metals' the worst, and 18 bindings with a vacancy by 0.07 eV and up to 0.2, and all three heats at saturation were 0.3 to 0.7 eV too high; no compound was checked; no magnet was checked in this functional."}, "notes": ["One atom of La took the place of one of Sr or Mn or Bi in an antiferromagnetic supercell of 48 atoms that repeats every 10.2 Å, and the atoms were relaxed in the fixed cell. Each of four unlike sites was calculated.", "An element's sites are numbered in the order in which the structure lists them.", "The values leave out spin–orbit coupling.", "The remaining notes are on the crystal's structure and ground state.", "A real form can lie above another if it is made at high pressure or temperature. DFT can also misrank two forms, as r²SCAN puts rutile above anatase, and hcp Co above bcc.", "r²SCAN+rVV10 can give a metal moments that are too large, or that the real one lacks, and can choose the wrong order."], "caution": "The crystal's structure or ground state is in some doubt; see the notes after the results.", "structure": {"cell": {"a": 4.54, "c": 23.213}, "sites": [["Sr", "4e", 0, 0, 0.1147], ["Mn", "4d", 0, 0.5, 0.25], ["Bi", "4c", 0, 0.5, 0], ["Bi", "4e", 0, 0, 0.3243]], "relaxed_in": "r²SCAN+rVV10", "starting_structure": "a measured one from the Crystallography Open Database"}, "values": {"replaces": "Sr", "heat_of_solution_from_its_element_eV": -2.63, "chemical_potential_of_the_replaced_atom_for_that_heat_from_its_element_eV": -2.27, "heat_of_solution_at_saturation_eV": -0.02, "change_of_volume_Å3_per_solute_atom": -4.1}, "ground_state": {"method": "r²SCAN+rVV10", "program": "dft", "energy_above_hull_meV_per_atom": 12, "magnetic_order": "antiferromagnetic"}, "notes_on_the_results": {"notes": ["Its heat of solution on Sr is −2.63 eV, counted from double hcp La (space group P6_3/mmc), so dissolving it gives off heat. That is for the growth of the host that favours the solute most, with a chemical potential, counted from the element at 0 K, of −2.27 eV for Sr, in equilibrium with elemental Bi and solid MnBi from the Materials Project. The heat would be −0.03 eV on Mn, 0.08 eV on Bi1 and 1.77 eV on Bi2, in the growth that favours each. So those differences needn't be site preferences. The La prefers the site of Sr to that of Mn by 2.70 eV where the host is grown poorest in Sr, the site of Sr to that of Mn by 2.51 eV where it is poorest in Mn, and the site of Sr to that of Bi1 by 2.24 eV where it is poorest in Bi. At saturation the heat on Sr is −0.02 eV, with chemical potentials, counted from the elements at 0 K, of −2.51 eV for La and −2.17 eV for Sr, in equilibrium with solid MnBi from the Materials Project and solid LaBi from the Materials Project. With little or no cost even then, it may dissolve far beyond the dilute limit, or form a compound that isn't listed.", "With the La on Sr, relaxing moves the nearest atoms: 8 Bi by 0.04 Å inwards; 4 Mn by 0.01 Å inwards. The La ends 0.06 Å off the site, and as nearest neighbours has 8 Bi at 3.41 to 3.48 Å and 4 Mn at 3.91 Å. By the cell's stress and the host's bulk modulus, each atom of La would shrink the crystal by 4.1 Å³, or 14% of a mean atom's volume. The La has next to no moment.", "On Mn the La would change the volume by +29.9 Å³, has next to no moment, and has 4 Bi at 3.09 Å and 4 Mn at 3.30 Å. On Bi1 it would change the volume by +12.2 Å³, ends 0.50 Å off the site, has a moment of 0.18 μB, and has 4 Bi at 3.10 to 3.30 Å and 1 Sr at 3.67 Å. On Bi2 it would change the volume by +6.9 Å³, ends 1.40 Å off the site, has a moment of 0.27 μB, and has 4 Bi at 3.44 Å, 4 Mn at 3.47 Å and 4 Sr at 3.54 to 3.57 Å.", "No site between the atoms was calculated. Each cell was relaxed again after the La had been pushed 0.3 Å off its place, so that no symmetry could hold it. That lowered the cell's energy by 0.03 eV for the lone La on Bi1, and the results above are for that form. A lower form may still have been missed. Zero-point motion and the entropy of vibrations are left out.", "The remaining notes are on the crystal's structure and ground state.", "The crystal lies 12 meV per atom above another structure of this formula, one from the Materials Project in space group I4/mmm too but with its atoms arranged differently."]}, "run_times": {"this_property": ["Choice of a supercell: 3 s on 16 vCPUs (AMD EPYC).", "r²SCAN+rVV10 single point, 6 runs (spin-polarised): from 44 s (8 atoms, 720 k-points) to 50 min (48 atoms, 120 k-points) on 16 vCPUs, summing to 76 min.", "r²SCAN+rVV10 single point, 3 runs (48 atoms, 120 k-points, spin-polarised): 7.6 to 13 min each on 32 vCPUs (Intel Xeon), summing to 29 min.", "r²SCAN+rVV10 relaxation in a fixed cell, 13 runs (48 atoms, 12 k-points, spin-polarised): from 76 s (5 steps) to 6.8 min (9 steps) on 16 vCPUs, summing to 48 min.", "Together these used 49 vCPU-hours.", "Its runs, timed or not, include those on the perfect crystal, but not any shared ones behind its elements' energies and its competing phases."]}}